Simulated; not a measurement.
{"material": "amorphous Hf₀.₈Ti₀.₂O₁.₄₅N₀.₃₆ on 3C-SiC", "family": "amorphous insulators on silicon, germanium and other cubic channels", "design": {"channel": "3C-SiC", "host": "Hf", "guest": "Ti", "share": 0.2, "nitrogen": 0.2}, "what": "one cell of amorphous Hf₀.₈Ti₀.₂O₁.₄₅N₀.₃₆", "formula": "Hf28Ti7N12O52", "method": "Quenched from the melt with the learned potential PET-MAD, which also gave the vibrations, and relaxed with its cell in r²SCAN (our DFT code). The gap with vibrations is from one snapshot, so its difference from the gap at rest is noisy. A gap is at Γ. It passes over one filled level for every 20 anions, and up to as many empty ones that are spread over fewer than ten atoms. The optical permittivity is from r²SCAN in VASP.", "check_against_measurements": {"summary": "This method failed its check, against internal photoemission from one group on 12 channels and photoemission from seven groups on silicon. Between channels, a change in the insulator's conduction edge over the channel's valence edge was 0.68 eV off (root mean square), where 0.5 was allowed and predicting no change gives 0.70. A change of insulator was 0.69 eV off for electrons, against 0.64, and 0.87 for holes, against 0.92. Without silica, both were about twice as far off as predicting no change. Against internal photoemission, the conduction edges of insulators other than silica lay 0.5 eV too low on silicon, on average, and 0.5 eV too high on germanium. Barriers for holes were 0.7 eV too high on average, and Al₂O₃'s and HfO₂'s on silicon 0.9 to 2.3 eV too high. Nine of the alloy channels weren't compared, SiGe among them. The channel's gap, which the barrier for electrons subtracts, is unchecked, as are the density, the permittivity and the bonds.", "properties": {}}, "caveats": ["By our own rule, a cell is partly crystallised if its cations' strongest Bragg peak is over half a perfect crystal's. Glassy ones have 0.15 to 0.4 of it, and some lie between.", "The hybrid's gaps of these glasses can miss those of real films by about 2 eV either way. Silica's is 9.9 eV against a measured 8.9 (Afanas'ev and Stesmans, 2000)."], "quench_ps": 14.1, "partly_crystallised": false, "density_g_cm3": 8.385, "optical_permittivity_zz": 4.958, "gap_ev": {"r2scan": 3.265, "hse06": 4.206, "dielectric_dependent_pbe0": 4.537, "dielectric_dependent_pbe0_with_vibrations": 4.462}, "cations": {"Hf": {"anions_around": 6.429, "median_bond_angstrom": 2.117}, "Ti": {"anions_around": 5.429, "median_bond_angstrom": 1.966}}, "largest_force_left_ev_angstrom": 0.038, "structure_from_learned_potential": {"lattice_angstrom": [[10.788, 0.0, 0.0], [0.0, 10.788, 0.0], [0.0, 0.0, 10.788]], "sites_fractional": [["O", 0.2618, 0.8329, 0.1622], ["Hf", 0.9625, 0.6607, 0.811], ["Hf", 0.934, 0.0771, 0.1223], ["O", 0.0861, 0.5579, 0.6962], ["N", 0.2619, 0.472, 0.8872], ["O", 0.6572, 0.8589, 0.2659], ["O", 0.324, 0.2254, 0.0475], ["Hf", 0.8113, 0.5212, 0.4899], ["O", 0.713, 0.8736, 0.7716], ["O", 0.8184, 0.6379, 0.2367], ["Hf", 0.8099, 0.7738, 0.1116], ["O", 0.4794, 0.9205, 0.0919], ["O", 0.8336, 0.6243, 0.6719], ["O", 0.9974, 0.1943, 0.2623], ["N", 0.0087, 0.4936, 0.9292], ["Hf", 0.258, 0.2293, 0.4608], ["O", 0.4059, 0.8483, 0.3499], ["O", 0.5395, 0.3984, 0.1406], ["Hf", 0.7967, 0.8063, 0.615], ["O", 0.2149, 0.4162, 0.1362], ["O", 0.9859, 0.6135, 0.4421], ["Hf", 0.471, 0.505, 0.4648], ["O", 0.2071, 0.2478, 0.8196], ["O", 0.1546, 0.0675, 0.4627], ["Ti", 0.6343, 0.993, 0.1501], ["O", 0.2199, 0.3647, 0.6188], ["O", 0.1477, 0.0235, 0.7112], ["N", 0.148, 0.8232, 0.4108], ["Hf", 0.6423, 0.2795, 0.0107], ["Ti", 0.9508, 0.2947, 0.3917], ["Hf", 0.7519, 0.0414, 0.8584], ["Ti", 0.0238, 0.7308, 0.3067], ["O", 0.7339, 0.6968, 0.4685], ["O", 0.8525, 0.4085, 0.3328], ["O", 0.402, 0.3545, 0.3821], ["O", 0.5174, 0.6314, 0.2955], ["O", 0.9682, 0.8205, 0.7024], ["Hf", 0.1666, 0.24, 0.1602], ["O", 0.6449, 0.4742, 0.3933], ["O", 0.4726, 0.4338, 0.6403], ["O", 0.4919, 0.69, 0.5306], ["Hf", 0.6191, 0.4508, 0.7648], ["Hf", 0.6766, 0.5204, 0.2112], ["O", 0.6788, 0.1334, 0.6838], ["O", 0.9897, 0.9877, 0.9587], ["Hf", 0.2422, 0.9654, 0.3055], ["Hf", 0.123, 0.8776, 0.0452], ["O", 0.6067, 0.6219, 0.8127], ["Hf", 0.5329, 0.0675, 0.5874], ["Ti", 0.128, 0.4175, 0.8001], ["O", 0.7762, 0.4046, 0.0835], ["Hf", 0.3815, 0.4152, 0.0296], ["O", 0.1258, 0.3494, 0.3885], ["N", 0.0346, 0.2306, 0.0235], ["Hf", 0.6122, 0.7747, 0.9041], ["Ti", 0.4876, 0.2145, 0.296], ["O", 0.4023, 0.1006, 0.7897], ["N", 0.3248, 0.1422, 0.3011], ["O", 0.3937, 0.197, 0.5822], ["N", 0.648, 0.9141, 0.522], ["Hf", 0.8339, 0.2647, 0.6744], ["Hf", 0.1201, 0.499, 0.5212], ["O", 0.8374, 0.7049, 0.9433], ["Ti", 0.5948, 0.7872, 0.4184], ["N", 0.7572, 0.3384, 0.8463], ["Hf", 0.4379, 0.7455, 0.1695], ["O", 0.3544, 0.608, 0.0763], ["Hf", 0.3675, 0.2937, 0.7437], ["Hf", 0.158, 0.569, 0.032], ["O", 0.5914, 0.1111, 0.9139], ["Hf", 0.075, 0.919, 0.5713], ["Hf", 0.7587, 0.0412, 0.4174], ["Hf", 0.4212, 0.0754, 0.9873], ["N", 0.9693, 0.8558, 0.1798], ["O", 0.6124, 0.6841, 0.0793], ["N", 0.5514, 0.1513, 0.1402], ["O", 0.8981, 0.9187, 0.4941], ["Hf", 0.3122, 0.9297, 0.7614], ["O", 0.7201, 0.4048, 0.6091], ["N", 0.7237, 0.9216, 0.0187], ["Hf", 0.3199, 0.7662, 0.5061], ["N", 0.5856, 0.1328, 0.4135], ["N", 0.4992, 0.3509, 0.8861], ["O", 0.9854, 0.2978, 0.788], ["O", 0.1112, 0.7293, 0.9327], ["Hf", 0.0644, 0.1281, 0.8471], ["O", 0.8998, 0.0933, 0.7521], ["O", 0.0994, 0.6359, 0.1997], ["O", 0.7845, 0.0624, 0.2383], ["O", 0.4516, 0.8482, 0.8562], ["O", 0.2145, 0.8003, 0.6558], ["O", 0.1382, 0.0397, 0.1632], ["O", 0.3973, 0.9329, 0.5913], ["Ti", 0.9033, 0.3512, 0.9597], ["O", 0.2468, 0.9851, 0.9396], ["O", 0.2836, 0.5816, 0.4702], ["O", 0.8057, 0.1632, 0.0078], ["O", 0.9521, 0.3899, 0.5531], ["O", 0.8571, 0.1816, 0.4906]]}, "structure_after_r2scan": {"lattice_angstrom": [[10.865, 0.008, 0.044], [0.008, 10.794, 0.039], [0.044, 0.039, 10.694]], "sites_fractional": [["O", 0.2608, 0.8322, 0.1625], ["Hf", 0.9643, 0.6604, 0.8095], ["Hf", 0.9332, 0.0765, 0.1258], ["O", 0.0878, 0.5586, 0.6939], ["N", 0.2643, 0.4719, 0.884], ["O", 0.6496, 0.8518, 0.2625], ["O", 0.3233, 0.2247, 0.0502], ["Hf", 0.8111, 0.5233, 0.4837], ["O", 0.7133, 0.8733, 0.7715], ["O", 0.8109, 0.6341, 0.2374], ["Hf", 0.8112, 0.7713, 0.1127], ["O", 0.4784, 0.9212, 0.0917], ["O", 0.8375, 0.6249, 0.6711], ["O", 0.9951, 0.1919, 0.264], ["N", 0.0126, 0.4942, 0.9295], ["Hf", 0.2592, 0.23, 0.4618], ["O", 0.4039, 0.8467, 0.3507], ["O", 0.5384, 0.3948, 0.1396], ["Hf", 0.7973, 0.8059, 0.6143], ["O", 0.2141, 0.4161, 0.1346], ["O", 0.9857, 0.6152, 0.4403], ["Hf", 0.469, 0.5055, 0.4599], ["O", 0.2073, 0.2476, 0.8197], ["O", 0.1563, 0.0689, 0.4633], ["Ti", 0.6344, 0.9901, 0.1495], ["O", 0.2196, 0.3645, 0.6158], ["O", 0.1482, 0.0246, 0.7129], ["N", 0.1479, 0.8252, 0.4127], ["Hf", 0.6445, 0.279, 0.0102], ["Ti", 0.9539, 0.2954, 0.3933], ["Hf", 0.7537, 0.0402, 0.8581], ["Ti", 0.0291, 0.7346, 0.3091], ["O", 0.7312, 0.6979, 0.4701], ["O", 0.857, 0.4073, 0.3328], ["O", 0.4008, 0.3541, 0.3805], ["O", 0.5064, 0.6247, 0.2928], ["O", 0.9671, 0.8218, 0.7035], ["Hf", 0.1639, 0.2412, 0.1609], ["O", 0.6444, 0.4761, 0.3901], ["O", 0.4734, 0.433, 0.6379], ["O", 0.4899, 0.6888, 0.5308], ["Hf", 0.6184, 0.4506, 0.7616], ["Hf", 0.6664, 0.5254, 0.2047], ["O", 0.6821, 0.1317, 0.6809], ["O", 0.9924, 0.9898, 0.9605], ["Hf", 0.2435, 0.9672, 0.306], ["Hf", 0.1234, 0.8784, 0.0451], ["O", 0.6082, 0.6211, 0.81], ["Hf", 0.5319, 0.0668, 0.5929], ["Ti", 0.1306, 0.4182, 0.7993], ["O", 0.7742, 0.4059, 0.0824], ["Hf", 0.3817, 0.4137, 0.0305], ["O", 0.1278, 0.3485, 0.3846], ["N", 0.033, 0.2325, 0.0254], ["Hf", 0.611, 0.7733, 0.9026], ["Ti", 0.4885, 0.2131, 0.2964], ["O", 0.405, 0.0989, 0.7889], ["N", 0.3282, 0.1399, 0.3027], ["O", 0.394, 0.1971, 0.5821], ["N", 0.6479, 0.9149, 0.5231], ["Hf", 0.8363, 0.2683, 0.6759], ["Hf", 0.1198, 0.4988, 0.5188], ["O", 0.8387, 0.7025, 0.9437], ["Ti", 0.5926, 0.7903, 0.422], ["N", 0.7574, 0.3396, 0.846], ["Hf", 0.4341, 0.7462, 0.1696], ["O", 0.3538, 0.6073, 0.0739], ["Hf", 0.3674, 0.2946, 0.7439], ["Hf", 0.1618, 0.5713, 0.0318], ["O", 0.594, 0.1086, 0.914], ["Hf", 0.0736, 0.9218, 0.5734], ["Hf", 0.7596, 0.0466, 0.4229], ["Hf", 0.4226, 0.0764, 0.9875], ["N", 0.9678, 0.8559, 0.1804], ["O", 0.6084, 0.6801, 0.0775], ["N", 0.5521, 0.15, 0.14], ["O", 0.8978, 0.9217, 0.4947], ["Hf", 0.3105, 0.9285, 0.7635], ["O", 0.7222, 0.407, 0.6072], ["N", 0.7228, 0.9175, 0.0183], ["Hf", 0.319, 0.7649, 0.5084], ["N", 0.5854, 0.1337, 0.4156], ["N", 0.4996, 0.348, 0.8854], ["O", 0.9862, 0.3003, 0.7895], ["O", 0.1127, 0.731, 0.9316], ["Hf", 0.0638, 0.1305, 0.8472], ["O", 0.9017, 0.0954, 0.752], ["O", 0.1018, 0.6382, 0.1996], ["O", 0.783, 0.0558, 0.2415], ["O", 0.4507, 0.8449, 0.8557], ["O", 0.2131, 0.8019, 0.6578], ["O", 0.1381, 0.0399, 0.1651], ["O", 0.3982, 0.9313, 0.593], ["Ti", 0.9043, 0.3554, 0.9609], ["O", 0.2494, 0.9856, 0.9422], ["O", 0.2824, 0.5823, 0.4703], ["O", 0.8057, 0.1603, 0.0098], ["O", 0.9539, 0.3925, 0.5531], ["O", 0.8592, 0.1842, 0.4932]]}, "run_times": ["r²SCAN and HSE06 on the channel's crystal in our DFT code (8 atoms): 9 s on 16 vCPUs (AMD EPYC).", "melt, quench and vibrations of the glass with PET-MAD, 6 runs (99 atoms): 696 to 803 s each on 4 vCPUs (Intel Xeon).", "r²SCAN relaxation of the glass in our DFT code, 6 runs (99 atoms): 232 to 465 s each on 16 vCPUs (AMD EPYC, Intel Xeon).", "levels of the glass in our DFT code, once with HSE06 and twice with dielectric-dependent PBE0, 6 runs (99 atoms): 440 to 989 s each on 16 vCPUs (AMD EPYC, Intel Xeon).", "melt and quench of the insulator on the channel with PET-MAD, 10 runs (233 atoms): 725 to 1,507 s each on 16 vCPUs (AMD EPYC, Intel Xeon).", "r²SCAN relaxation of the stack in our DFT code, 10 runs (233 atoms): 104 to 353 s each on 16 vCPUs (AMD EPYC, Intel Xeon)."]}